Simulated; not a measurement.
{"material": "La(111) on Nb₂O₅(100) (B-type pentoxide structure)", "family": "metal films on ceramics with which they would react", "design": {"metal": "La(111)", "substrate": "Nb2O5(100)"}, "interface": "La(111) on Nb₂O₅(100) (B-type pentoxide structure)", "metal_structure": "fcc", "model": "A clean film on a clean face, at 0 K. It is strained to a common cell with at least six of its atoms to a layer, and never to a smaller one or a multiple of that, even where the two lattices match, so it usually meets the face at many different sites. The work of adhesion is the work to part them, or twice the metal's surface energy if that is less. The contact angle follows from it by the Young–Dupré equation.", "method": "r²SCAN+rVV10 with PAW at 450 eV, in the DFT code. The learned potential PET-MAD searched for the face's reconstruction and the film's placing, and DFT relaxed the lowest that it found, with the ceramic's lower half held and the film's outer layers rigid. There is no dipole correction. Each material's crystal and surface energy, and an insulator's band edges, were calculated once beforehand, and aren't among this design's timed runs.", "check_against_measurements": {"summary": "This method failed its check. On 45 pairs that would react, changes in the work of adhesion were 1.3 J/m² from those of liquid drops, mostly read at second hand, where 0.45 was allowed and predicting none gives 0.94. Under half of the large changes had the right sign. The drops' works were divided by 0.78, for temperature. A real drop lies on the products of its reaction, while this film lies on the unreacted crystal. The angle was not scored, and the height and any barrier are unchecked.", "properties": {}}, "warnings": ["A barrier below about 1 eV may be no barrier at all, since r²SCAN's Fermi level stops near its own conduction edge, which lies up to 0.8 eV below HSE06's.", "There is no Hubbard U, and no spin unless the metal is a magnet, so electrons that pass to the oxide's cations are poorly described."], "caution": "Some of these results are doubtful; see the notes after them.", "work_of_adhesion_J_per_m2": 1.7, "work_to_part_J_per_m2": 2.63, "work_to_part_before_sides_relax_J_per_m2": 5.87, "work_to_part_by_PET_MAD_J_per_m2": 1.99, "given_back_as_sides_relax_J_per_m2": {"film": 0.62, "ceramic": 2.63}, "contact_angle_degrees": 0, "metal_surface_energy_J_per_m2": 0.85, "ceramic_surface_energy_mean_of_both_faces_J_per_m2": 1.17, "first_layer_above_highest_ceramic_atom_angstrom": 0.8, "first_layer_to_nearest_ceramic_atom": {"La–O": {"least_angstrom": 2.27, "mean_angstrom": 2.31, "film_atoms": 9, "film_atoms_near_the_least": 9, "near_means_within_angstrom": 0.35}, "La–Nb": {"least_angstrom": 3.28, "mean_angstrom": 3.39, "film_atoms": 9, "film_atoms_near_the_least": 9, "near_means_within_angstrom": 0.35}}, "in_the_top_angstrom_of_a_cell_of_the_bare_face": "4 O and 2 Nb", "area_angstrom2": 108.0, "film_principal_strains": [0.0132, 0.0001], "angle_as_laid_between_film_shortest_in_plane_bond_and_face_shortest_repeat_degrees": 29.7, "k_mesh": [3, 3, 1], "electron_barrier_with_HSE06_edges_eV": 0.26, "ceramic_HSE06_gap_on_its_mesh_eV": 4.18, "barrier_range_over_the_middle_atoms_eV": 0.72, "barrier_definition": "The bulk's HSE06 conduction edge, lined up on the electrostatic potential at the slab's middle atoms, less the slab's r²SCAN+rVV10 Fermi level. The range is the span of those atoms' line-ups. That span is between single sites of a thin, relaxed slab, and isn't the mean's error. In 173 test designs the innermost atoms alone moved the mean by at most about 0.25 eV.", "bulk_HSE06_and_r2SCAN_edges_seconds_on_16_CPUs": 34, "crystals": ["Nb₂O₅ is indexed in C2/c, with a = 12.775 Å, b = 4.868 Å, c = 5.549 Å, β = 105.1°, as DFT relaxed it. It started from the Crystallography Open Database's entry 1528678, which PET-MAD relaxed first."], "structure_relaxed_by_PET_MAD": {"cell_angstrom": [[0.0, 11.097, 0.0], [-9.736, -5.549, 0.0], [0.0, 0.0, 33.214]], "elements": ["O", "O", "O", "O", "O", "O", "O", "O", "Nb", "Nb", "Nb", "Nb", "Nb", "Nb", "Nb", "Nb", "O", "O", "O", "O", "O", "O", "O", "O", "O", "O", "O", "O", "O", "O", "O", "O", "O", "O", "O", "O", "O", "O", "O", "O", "Nb", "Nb", "Nb", "Nb", "Nb", "Nb", "Nb", "Nb", "O", "O", "O", "O", "O", "O", "O", "O", "O", "O", "O", "O", "O", "O", "O", "O", "Nb", "Nb", "Nb", "Nb", "Nb", "Nb", "Nb", "Nb", "O", "O", "O", "O", "O", "O", "O", "O", "O", "O", "O", "O", "O", "O", "O", "O", "O", "O", "O", "O", "O", "O", "O", "O", "Nb", "Nb", "Nb", "Nb", "Nb", "Nb", "Nb", "Nb", "O", "O", "O", "O", "O", "O", "O", "O", "La", "La", "La", "La", "La", "La", "La", "La", "La", "La", "La", "La", "La", "La", "La", "La", "La", "La", "La", "La", "La", "La", "La", "La", "La", "La", "La", "La", "La", "La", "La", "La", "La", "La", "La", "La"], "positions_angstrom": [[-0.161, 3.456, 5.5], [-0.161, 9.005, 5.5], [-5.029, -2.092, 5.5], [-5.029, 3.456, 5.5], [-4.705, 0.683, 5.501], [-4.705, 6.231, 5.501], [-9.573, -4.866, 5.501], [-9.573, 0.683, 5.501], [-3.788, 4.612, 6.29], [-3.788, -0.937, 6.29], [-8.656, -0.937, 6.29], [-8.656, 4.612, 6.29], [-1.082, 1.837, 6.291], [-1.082, 7.386, 6.291], [-5.95, 7.386, 6.291], [-5.95, 1.837, 6.291], [-2.546, 3.198, 6.31], [-2.546, 8.746, 6.31], [-7.414, -2.351, 6.31], [-7.414, 3.198, 6.31], [-2.32, 0.423, 6.31], [-2.32, 5.971, 6.31], [-7.188, 5.971, 6.31], [-7.188, 0.423, 6.31], [-0.503, 1.952, 8.089], [-0.503, 7.501, 8.089], [-5.371, 7.501, 8.089], [-5.371, 1.952, 8.089], [-4.365, 4.726, 8.088], [-4.365, -0.822, 8.088], [-9.233, -0.822, 8.088], [-9.233, 4.726, 8.088], [-2.711, 1.088, 9.42], [-2.711, 6.636, 9.42], [-7.579, 6.636, 9.42], [-7.579, 1.088, 9.42], [-2.157, 3.862, 9.42], [-2.157, 9.411, 9.42], [-7.025, -1.686, 9.42], [-7.025, 3.862, 9.42], [-1.182, 2.398, 9.815], [-1.182, 7.946, 9.815], [-6.05, -3.151, 9.815], [-6.05, 2.398, 9.815], [-3.686, 5.172, 9.814], [-3.686, -0.377, 9.814], [-8.554, -0.377, 9.814], [-8.554, 5.172, 9.814], [-0.35, 0.518, 10.628], [-0.35, 6.066, 10.628], [-5.218, 6.066, 10.628], [-5.218, 0.518, 10.628], [-4.518, 3.292, 10.628], [-4.518, -2.257, 10.628], [-9.386, -2.257, 10.628], [-9.386, 3.292, 10.628], [-2.146, 2.201, 11.809], [-2.06, 7.747, 11.732], [-6.915, -3.302, 11.735], [-6.928, 2.199, 11.746], [-2.786, 4.996, 11.792], [-2.77, -0.522, 11.771], [-7.642, -0.55, 11.749], [-7.648, 5.026, 11.72], [-1.247, 0.367, 12.621], [-1.234, 5.879, 12.53], [-6.129, 5.918, 12.52], [-6.151, 0.337, 12.495], [-3.674, 3.144, 12.586], [-3.62, 8.672, 12.446], [-8.501, -2.459, 12.462], [-8.543, 3.118, 12.42], [-0.262, 4.412, 12.872], [-0.243, 9.972, 12.958], [-5.118, -1.097, 12.92], [-5.171, 4.445, 12.93], [-4.714, 1.744, 13.48], [-4.519, 7.206, 12.99], [-9.413, -3.935, 12.928], [-9.44, 1.665, 13.009], [-2.998, 3.654, 14.23], [-2.686, 8.98, 14.174], [-7.879, -2.008, 14.247], [-7.648, 3.66, 14.08], [-1.642, 0.73, 14.469], [-1.592, 6.13, 14.506], [-6.621, 6.439, 14.304], [-6.862, 0.685, 14.306], [-4.168, 5.405, 16.103], [-4.334, -0.23, 15.433], [-8.929, -0.2, 16.6], [-9.445, 5.228, 16.414], [-0.835, 3.202, 15.572], [0.491, 8.055, 16.525], [-4.574, 8.302, 16.644], [-4.148, 2.497, 16.37], [-2.738, 3.907, 16.12], [-3.184, -1.65, 15.87], [-8.696, -2.043, 15.924], [-8.103, 3.945, 15.814], [-0.998, 1.284, 16.252], [-0.767, 6.593, 16.121], [-5.629, 6.736, 15.946], [-5.477, 1.27, 15.44], [-1.945, 2.359, 17.638], [-2.042, 7.964, 16.829], [-7.132, -2.992, 16.63], [-6.685, 2.621, 16.452], [-1.733, 5.258, 17.263], [-2.262, -0.367, 17.095], [-5.812, 0.329, 17.418], [-6.821, 5.214, 16.549], [-10.514, 3.815, 18.369], [-3.42, 6.659, 18.356], [-10.016, 10.566, 19.197], [-7.982, 6.422, 18.24], [-5.359, 15.143, 17.96], [-10.256, 7.613, 19.687], [-7.735, 12.506, 18.198], [-3.722, 12.082, 18.395], [-6.174, 9.262, 18.493], [-11.589, 5.545, 21.999], [-4.567, 9.394, 21.597], [-11.287, 1.874, 21.647], [-8.196, 7.676, 21.905], [-5.267, 5.831, 21.615], [-12.08, 9.488, 21.661], [-8.141, 4.016, 21.513], [-5.162, 12.948, 21.736], [-8.325, 11.008, 21.744], [-0.704, 13.178, 24.694], [-3.949, 11.328, 24.694], [-0.704, 9.478, 24.694], [-7.194, 9.478, 24.694], [-3.949, 7.629, 24.694], [-0.704, 5.779, 24.694], [-7.194, 5.779, 24.694], [-3.949, 3.93, 24.694], [-7.194, 2.08, 24.694], [-8.276, 3.93, 27.714], [-1.785, 7.629, 27.714], [-8.276, 11.328, 27.714], [-5.031, 5.779, 27.714], [-1.785, 15.027, 27.714], [-8.276, 7.629, 27.714], [-5.031, 13.177, 27.714], [-1.785, 11.328, 27.714], [-5.031, 9.478, 27.714]]}, "structure_relaxed_by_DFT": {"cell_angstrom": [[0.0, 11.097, 0.0], [-9.736, -5.549, 0.0], [0.0, 0.0, 33.214]], "elements": ["O", "O", "O", "O", "O", "O", "O", "O", "Nb", "Nb", "Nb", "Nb", "Nb", "Nb", "Nb", "Nb", "O", "O", "O", "O", "O", "O", "O", "O", "O", "O", "O", "O", "O", "O", "O", "O", "O", "O", "O", "O", "O", "O", "O", "O", "Nb", "Nb", "Nb", "Nb", "Nb", "Nb", "Nb", "Nb", "O", "O", "O", "O", "O", "O", "O", "O", "O", "O", "O", "O", "O", "O", "O", "O", "Nb", "Nb", "Nb", "Nb", "Nb", "Nb", "Nb", "Nb", "O", "O", "O", "O", "O", "O", "O", "O", "O", "O", "O", "O", "O", "O", "O", "O", "O", "O", "O", "O", "O", "O", "O", "O", "Nb", "Nb", "Nb", "Nb", "Nb", "Nb", "Nb", "Nb", "O", "O", "O", "O", "O", "O", "O", "O", "La", "La", "La", "La", "La", "La", "La", "La", "La", "La", "La", "La", "La", "La", "La", "La", "La", "La", "La", "La", "La", "La", "La", "La", "La", "La", "La", "La", "La", "La", "La", "La", "La", "La", "La", "La"], "positions_angstrom": [[-0.161, 3.456, 5.5], [-0.161, 9.005, 5.5], [-5.029, -2.092, 5.5], [-5.029, 3.456, 5.5], [-4.705, 0.683, 5.501], [-4.705, 6.231, 5.501], [-9.573, -4.866, 5.501], [-9.573, 0.683, 5.501], [-3.788, 4.612, 6.29], [-3.788, -0.937, 6.29], [-8.656, -0.937, 6.29], [-8.656, 4.612, 6.29], [-1.082, 1.837, 6.291], [-1.082, 7.386, 6.291], [-5.95, 7.386, 6.291], [-5.95, 1.837, 6.291], [-2.546, 3.198, 6.31], [-2.546, 8.746, 6.31], [-7.414, -2.351, 6.31], [-7.414, 3.198, 6.31], [-2.32, 0.423, 6.31], [-2.32, 5.971, 6.31], [-7.188, 5.971, 6.31], [-7.188, 0.423, 6.31], [-0.503, 1.952, 8.089], [-0.503, 7.501, 8.089], [-5.371, 7.501, 8.089], [-5.371, 1.952, 8.089], [-4.365, 4.726, 8.088], [-4.365, -0.822, 8.088], [-9.233, -0.822, 8.088], [-9.233, 4.726, 8.088], [-2.711, 1.088, 9.42], [-2.711, 6.636, 9.42], [-7.579, 6.636, 9.42], [-7.579, 1.088, 9.42], [-2.157, 3.862, 9.42], [-2.157, 9.411, 9.42], [-7.025, -1.686, 9.42], [-7.025, 3.862, 9.42], [-1.182, 2.398, 9.815], [-1.182, 7.946, 9.815], [-6.05, -3.151, 9.815], [-6.05, 2.398, 9.815], [-3.686, 5.172, 9.814], [-3.686, -0.377, 9.814], [-8.554, -0.377, 9.814], [-8.554, 5.172, 9.814], [-0.35, 0.518, 10.628], [-0.35, 6.066, 10.628], [-5.218, 6.066, 10.628], [-5.218, 0.518, 10.628], [-4.518, 3.292, 10.628], [-4.518, -2.257, 10.628], [-9.386, -2.257, 10.628], [-9.386, 3.292, 10.628], [-2.101, 2.187, 11.736], [-2.118, 7.736, 11.713], [-6.921, -3.331, 11.713], [-7.02, 2.175, 11.675], [-2.771, 5.021, 11.73], [-2.748, -0.537, 11.73], [-7.632, -0.537, 11.696], [-7.634, 4.979, 11.691], [-1.23, 0.395, 12.604], [-1.275, 5.955, 12.54], [-6.161, 5.916, 12.466], [-6.166, 0.394, 12.529], [-3.579, 3.207, 12.505], [-3.651, 8.745, 12.524], [-8.492, -2.387, 12.478], [-8.533, 3.12, 12.522], [-0.198, 4.531, 12.858], [-0.121, 10.048, 12.972], [-5.046, -1.016, 12.98], [-5.043, 4.579, 12.943], [-4.783, 1.866, 13.21], [-4.764, 7.372, 13.431], [-9.512, -3.812, 13.033], [-9.628, 1.812, 13.472], [-2.831, 3.555, 14.142], [-2.605, 9.119, 14.004], [-7.667, -1.89, 14.104], [-7.429, 3.59, 13.954], [-1.684, 0.596, 14.473], [-1.854, 6.11, 14.428], [-6.913, 6.231, 14.275], [-6.783, 0.834, 14.277], [-4.066, 5.945, 15.929], [-4.105, 0.585, 15.461], [-8.901, 0.411, 16.094], [-9.139, 5.927, 16.1], [-0.617, 3.797, 15.4], [0.701, 8.764, 16.02], [-4.385, 8.808, 15.966], [-4.082, 3.209, 16.289], [-2.534, 4.506, 15.822], [-2.91, -0.867, 15.573], [-8.466, -1.514, 15.809], [-7.766, 4.718, 15.521], [-0.792, 1.9, 16.026], [-0.546, 7.23, 15.554], [-5.468, 7.222, 15.418], [-5.474, 1.913, 15.255], [-1.823, 2.968, 17.369], [-1.747, 8.676, 16.382], [-6.873, -2.66, 16.376], [-6.482, 3.347, 16.305], [-1.589, 6.001, 16.924], [-1.901, 0.278, 16.98], [-5.92, 0.908, 17.028], [-6.524, 5.886, 16.63], [-10.182, 4.388, 17.967], [-3.199, 7.5, 17.787], [-9.933, 11.142, 18.75], [-7.922, 7.055, 18.06], [-5.107, 15.731, 17.911], [-10.404, 8.163, 19.39], [-7.748, 13.127, 17.763], [-3.668, 12.508, 17.949], [-5.767, 9.807, 17.901], [-11.541, 6.029, 21.596], [-4.656, 9.92, 21.523], [-11.342, 2.383, 21.311], [-8.055, 7.996, 21.746], [-5.188, 6.546, 21.286], [-11.769, 10.044, 21.631], [-7.968, 4.339, 21.2], [-5.064, 13.503, 21.481], [-8.169, 11.489, 21.379], [-0.985, 13.51, 24.505], [-4.23, 11.66, 24.505], [-0.985, 9.81, 24.505], [-7.476, 9.81, 24.505], [-4.23, 7.961, 24.505], [-0.985, 6.111, 24.505], [-7.476, 6.111, 24.505], [-4.23, 4.262, 24.505], [-7.476, 2.412, 24.505], [-8.558, 4.262, 27.525], [-2.067, 7.961, 27.525], [-8.558, 11.66, 27.525], [-5.312, 6.111, 27.525], [-2.067, 15.359, 27.525], [-8.558, 7.961, 27.525], [-5.312, 13.509, 27.525], [-2.067, 11.66, 27.525], [-5.312, 9.81, 27.525]]}, "work_of_adhesion_is_capped": "The calculated work to part is larger than the metal's own work of cohesion, so the work of adhesion is the latter. The work to part is the interface's, and a margin of under about 0.1 J/m² doesn't settle which would break first.", "notes_on_the_results": {"warnings": ["The first layer's atoms have moved sideways against one another by 0.9 Å in rms, so that layer has turned or rearranged under the rest of the film, and the results are for that structure. In PET-MAD this placing takes 1.99 J/m² to part, against a median of 1.93 for all 16.", "The ceramic's top, from which the height is taken, is at its highest O, and 0.52 Å above the bare face's. Of the atoms in its outer 1 Å, 4 of 16 O have risen by 0.13 to 0.52 Å, 7 of 16 O have sunk by 0.11 to 0.64 Å and 7 of 8 Nb have sunk by 0.24 to 0.80 Å. The rest have kept their heights within 0.1 Å.", "Relaxed from where they part, the two sides would give 2.71 J/m². The work to part is less, since a side lies lower when it's relaxed as it was first made.", "By PET-MAD's energies of known phases, these two would react, by 1.01 eV an atom. This is their contact before any new phase has grown."]}, "run_times": ["search of a film's placings with PET-MAD (148 atoms): 380 s on 16 vCPUs (AMD EPYC).", "r²SCAN+rVV10 relaxation of a slab, 7 runs (36 to 148 atoms): 49 to 3,930 s each on 16 vCPUs (AMD EPYC, Intel Xeon).", "r²SCAN+rVV10 levels of a slab (148 atoms): 167 s on 16 vCPUs (AMD EPYC)."]}